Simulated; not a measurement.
{"formula": "Cs3Cu2I5", "space_group": "Pnma", "property": "relaxed structure and ground state", "method": {"name": "r²SCANh", "program": "dft", "in_general": "The crystal is relaxed with density functional theory in a plane-wave PAW code, using r²SCANh, a hybrid of r²SCAN with a tenth of exact exchange, with spin. DFT starts from a learned potential's guess (PET-MAD or PET-OMat) where that lies near the starting structure, and from the starting structure too where the guess goes far. A few collinear magnetic orders are tried wherever a moment survives, and the relaxation keeps the starting symmetry unless such an order lowers it. All this is at 0 K, for perfectly ordered crystals, without zero-point energy, spin–orbit coupling, a Hubbard U or long-range dispersion forces. Here r²SCAN relaxes each crystal first and searches its magnetic orders. r²SCANh then relaxes it again on a coarser k-mesh, and its energy is corrected to the usual mesh by the change that r²SCAN shows between the two. That leaves an error of about 2 meV per atom in an insulator, and up to 20 in a metal. Where both functionals give a crystal no moments and a gap of over 0.15 eV, and r²SCAN shows that the coarser mesh displaces its structure, that is corrected in the same way.", "caveats": ["Spin–orbit coupling, which is left out, may narrow this gap. In our tests on 207 iodides, pooled over methods from PBE and r²SCAN to hybrids and G₀W₀, it took 0.2 eV off the gap in the median, and up to 0.5."]}, "values": {"volume_Å3_per_atom": 43.63, "density_g_per_cm3": 4.42, "formation_energy_eV_per_atom": -1.231, "band_gap_eV": 3.66, "least_direct_gap_eV": 3.66, "magnetic_order": "none"}, "structure": {"cell": {"a": 10.282, "b": 11.74, "c": 14.46}, "sites": [["Cs", "4c", 0.0916, 0.25, 0.0491], ["Cs", "8d", 0.0519, 0.5119, 0.3246], ["Cu", "4c", 0.2119, 0.25, 0.457], ["Cu", "4c", 0.2436, 0.25, 0.6282], ["I", "4c", 0.1604, 0.25, 0.7917], ["I", "4c", 0.2936, 0.25, 0.2887], ["I", "4c", 0.464, 0.25, 0.0126], ["I", "8d", 0.1933, 0.562, 0.0507]], "relaxed_in": "r²SCANh", "starting_structure": "a measured one from the Crystallography Open Database", "before_relaxation": {"space_group": "Pnma", "cell": {"a": 10.174, "b": 11.653, "c": 14.362}, "sites": [["Cs", "4c", 0.0948, 0.25, 0.0506], ["Cs", "8d", 0.0524, 0.5103, 0.3217], ["Cu", "4c", 0.2125, 0.25, 0.4527], ["Cu", "4c", 0.2409, 0.25, 0.6299], ["I", "4c", 0.1574, 0.25, 0.7931], ["I", "4c", 0.3012, 0.25, 0.2837], ["I", "4c", 0.4682, 0.25, 0.0108], ["I", "8d", 0.1918, 0.5609, 0.0516]]}}, "measured": ["Measured at an unlisted temperature: a = 10.174 Å, b = 11.653 Å and c = 14.362 Å (Jiang et al., RSC Advances, 2023; COD 7246300). The relaxed volume is 2.5% larger. In the measured cell, the relaxed fractional coordinates put every atom within 0.11 Å of its measured place. One Cu atom's nearest Cu in the measured crystal lies at 2.56 Å, and in the relaxed one those two lie 2.50 Å apart. Either the calculation or the measurement may be at fault, since published coordinates are often much less sure than the cell."], "notes_on_the_results": {"notes": ["Relaxed Cs₃Cu₂I₅: space group Pnma, 40 atoms in the primitive cell, 43.63 Å³ per atom, 4.42 g/cm³", "Neighbours: Cs1 has 8 I at 3.79 to 4.04 Å and 1 Cu at 3.90 Å [CsI₈ triangular dodecahedron]. Cs2 has 9 I at 3.90 to 4.38 Å and 2 Cu at 3.98 and 4.18 Å. Cu1 has 1 Cu at 2.50 Å and 4 I (1 at 2.58, 1 at 2.59 and 2 at 2.77 Å) [CuI₄ tetrahedron, angles 105 to 119°]. Cu2 has 1 Cu at 2.50 Å and 4 I (1 at 2.51, 2 at 2.56 and 1 at 3.52 Å) [CuI₄, with angles of 87, 105, 119 and 120°]. I1 has 1 Cu at 2.51 Å and 5 Cs (1 at 3.79, 2 at 3.92 and 2 at 4.10 Å). I2 has 1 Cu at 2.58 Å and 6 Cs at 3.86 to 4.38 Å. I3 has 2 Cu at 2.59 and 3.52 Å and 5 Cs (1 at 3.86, 2 at 3.90 and 2 at 3.98 Å). I4 has 2 Cu at 2.56 and 2.77 Å (56° apart) and 5 Cs at 3.81 to 4.28 Å.", "Formation energy: −1.231 eV per atom, from bcc Cs (space group Im-3m), fcc Cu (space group Fm-3m) and solid I₂ (space group Cmce).", "Magnetism: no moments.", "r²SCAN had relaxed the crystal to 43.66 Å³ per atom.", "Band gap (r²SCANh): 3.66 eV, direct, at Γ. Spin–orbit coupling, which is left out, may narrow this gap. In our tests on 207 iodides, pooled over methods from PBE and r²SCAN to hybrids and G₀W₀, it took 0.2 eV off the gap in the median, and up to 0.5. On this structure r²SCAN's gap is 2.90 eV, and direct."]}, "run_times": {"this_calculation": ["The learned potential PET-MAD, first guess at the structure, which DFT may not use (40 atoms): 18 s on 4 vCPUs (AMD EPYC).", "r²SCAN single point, 2 runs (40 atoms): 22 s (24 k-points) and 27 s (8 k-points, spin-polarised) on 16 vCPUs (AMD EPYC).", "r²SCAN single point (40 atoms, 4 k-points): 27 s on 4 vCPUs (AMD EPYC).", "r²SCAN relaxation, 2 runs (40 atoms): 28 s (24 k-points, 2 steps) and 67 s (8 k-points, 6 steps) on 16 vCPUs.", "r²SCANh relaxation (40 atoms, 4 k-points, 5 steps): 2.3 min on 32 vCPUs (AMD EPYC).", "r²SCAN single point with band energies, 2 runs (40 atoms, 8 k-points): 29 s (bands at 5 k-points) and 56 s (bands at 42 k-points) on 16 vCPUs (AMD EPYC).", "r²SCANh single point (40 atoms, 4 k-points): 31 s on 32 vCPUs (AMD EPYC).", "Together these used 2.6 vCPU-hours."]}}